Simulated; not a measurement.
{"formula": "MnPt3O8", "space_group": "R-3m", "property": "surface energy and band edges", "of": {"face": "(0 0 0 1)", "termination": "4 O, with MnPt3 at 0.94 Å beneath it as cut"}, "method": {"name": "r²SCAN+rVV10 on a slab, with HSE06 for the band edges that are marked so", "program": "dft", "known_error": "Magnets with a gap are untested, and on ten faces of other crystals ionisation energies were on average 0.8 eV too low in r²SCAN and 0.4 eV off in HSE06, and up to 1.7 and 1.1 too low."}, "notes": ["The slab was started in the crystal's magnetic order, and no other was tried at the face.", "Layers, chains or molecules can stay where the learned potential left them, with forces under the limit, so the outer atoms' moves are unsure.", "The moments are sizes, for each element's outermost atoms, however deep those lie. Each is within a sphere whose radius is about 0.4 of its atom's shortest bond, so a change in that bond at the face changes the value by that alone.", "The cut breaks no bond between nearest neighbours.", "The slab's atoms weren't shaken in DFT, so any distortion that orders the orbitals at the face may have been missed. In our tests with a U on six faces whose ions have a choice of orbitals, shaking lowered two surface energies, by 12 and 23%.", "The slab is bare and stoichiometric. A learned potential (PET-OMat) chose its cut and starting positions, from which r²SCAN+rVV10 relaxed it, with its middle held. A reconstruction may have been missed.", "The values leave out spin–orbit coupling.", "The remaining notes are on the crystal's structure and ground state.", "A non-collinear magnetic order, of which none was calculated, may be lower.", "Without a U, the gap in r²SCAN+rVV10 of a compound with moments on an open d shell can be several times too narrow.", "r²SCAN+rVV10 can choose the wrong magnetic order, or give one to a crystal that really has none."], "structure": {"cell": {"a": 6.107, "c": 12.782}, "sites": [["Mn", "3a", 0, 0, 0], ["Pt", "9e", 0.5, 0, 0], ["O", "6c", 0, 0, 0.2579], ["O", "18h", 0.16, 0.84, 0.0729]], "relaxed_in": "r²SCAN+rVV10", "starting_structure": "a calculated one from the Alexandria database", "slab": {"atoms": 120, "thickness_A": 21.3, "surface_cell": {"a": 6.11, "b": 10.58, "gamma": 90.0}}}, "values": {"surface_energy_J_per_m2": 0.23, "cleavage_energy_meV_per_A2": 28.6, "ionisation_energy_eV": 7.46, "electron_affinity_eV": 5.86, "ionisation_energy_hse06_eV": 8.41, "electron_affinity_hse06_eV": 5.71, "gap_at_face_eV": 1.6, "tensile_surface_stress_averaged_over_directions_N_per_m": 0.3, "outer_atoms_move_out_from_slab_middle_A": {"O": 0.01}, "moment_within_spheres_of_topmost_atoms_μB": {"Mn": 2.64}, "their_moment_within_spheres_in_the_crystal_μB": {"Mn": 2.64}}, "ground_state": {"method": "r²SCAN+rVV10", "program": "dft", "energy_above_hull_meV_per_atom": 108, "magnetic_order": "antiferromagnetic"}, "run_times": {"this_property": ["The learned potential PET-OMat, first guess at the structure, which DFT may not use (24 atoms): 18 s on 4 vCPUs (Intel Xeon).", "The learned potential PET-OMat, screening and relaxations of candidate slabs, 2 runs: 6.0 min (at most 200 atoms, 4 faces) and 6.5 min (at most 96 atoms, 8 faces) on 16 vCPUs (AMD EPYC).", "r²SCAN+rVV10 relaxation in a fixed cell, 2 runs (6 k-points, spin-polarised, cell with vacuum): 52 s (72 atoms, 4 steps) and 65 s (120 atoms, 2 steps) on 16 vCPUs (AMD EPYC).", "r²SCAN+rVV10 single point, 4 runs (spin-polarised): from 15 s (24 atoms, 48 k-points) to 74 s (120 atoms, 8 k-points, cell with vacuum) on 16 vCPUs (AMD EPYC), summing to 2.8 min.", "r²SCAN+rVV10 single point with band energies, 2 runs (spin-polarised): 5 s (24 atoms, 30 k-points, bands at 1 k-point) and 3.0 min (120 atoms, 8 k-points, bands at 14 k-points, cell with vacuum) on 16 vCPUs (AMD EPYC).", "HSE06 single point with band energies (24 atoms, 30 k-points, bands at 5 k-points, spin-polarised): 77 s on 16 vCPUs (AMD EPYC).", "HSE06 single point (72 atoms, 4 k-points, spin-polarised, cell with vacuum): 3.5 min on 16 vCPUs (AMD EPYC).", "Together these used 6.7 vCPU-hours."]}}